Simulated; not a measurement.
{"formula": "MnSe3O9", "space_group": "Cc", "property": "effective masses", "method": {"name": "r²SCAN+U without spin–orbit coupling or phonons, as the bare bands' conductivity masses, averaged over each edge's carriers at 300 K", "program": "The DFT code and BoltzTraP2 26.3.1"}, "notes": ["A carrier's mass is the harmonic mean over directions.", "The distance to the next band is the least at one k-point, among the states within 0.1 eV of the edge.", "The masses are averaged over magnetic domains.", "The moments are held in their order, which a real crystal may have lost at 300 K. Another order, even of nearly the same energy, can halve or double a heavy mass.", "Values are capped at 50 mₑ. A heavier mass is only rough, and the interpolation's noise can make it far too light.", "These masses can depend strongly on the U, and with the same U two codes differed by a quarter in one of our tests. Real carriers in such a crystal may hop as small polarons, which are left out.", "The remaining notes are on the crystal's structure and ground state.", "In our tests on oxides of divalent Mn or Ni, the gap in r²SCAN with a U was mostly too narrow, by up to 1.8 eV.", "r²SCAN+U can choose the wrong magnetic order, or give one to a crystal that really has none."], "caution": "Some of these results are doubtful; see the notes after them.", "values": {"electron_mass_mₑ": 6.3, "electron_masses_by_direction_mₑ": {"along c": 2.3, "normal to the bc plane": 47, "along b": "over 50"}, "electron_density_of_states_mass_mₑ": 8.3, "effective_density_of_conduction_states_at_300_K_per_cm3": 6e+20, "distance_to_the_next_conduction_band_of_its_spin_eV": 0.01, "hole_mass_mₑ": 39, "hole_masses_by_direction_mₑ": {"at 17° from a": 21, "at 17° from the normal to the ab plane": "over 50", "along b": "over 50"}, "hole_density_of_states_mass_mₑ": 11, "effective_density_of_valence_states_at_300_K_per_cm3": 9.4e+20, "distance_to_the_next_valence_band_of_its_spin_eV": 0.03}, "structure": {"cell": {"a": 13.895, "b": 7.491, "c": 9.715, "beta": 125.8}, "sites": [["Mn", "4a", 0, 0.1983, 0], ["Se", "4a", 0.1374, 0.4302, 0.8209], ["Se", "4a", 0.2675, 0.0062, 0.7844], ["Se", "4a", 0.3542, 0.3526, 0.7009], ["O", "4a", 0.0486, 0.3294, 0.8536], ["O", "4a", 0.0577, 0.4294, 0.1656], ["O", "4a", 0.1357, -0.0028, 0.1055], ["O", "4a", 0.2138, 0.3748, 0.537], ["O", "4a", 0.2773, 0.1175, 0.9327], ["O", "4a", 0.3263, 0.1913, 0.3306], ["O", "4a", 0.3645, 0.1211, 0.7422], ["O", "4a", 0.383, 0.4584, 0.8662], ["O", "4a", 0.4528, 0.3901, 0.6667]], "relaxed_in": "r²SCAN+U (U = 1.7 eV on Mn)", "starting_structure": "a calculated one from the Alexandria database"}, "ground_state": {"method": "r²SCAN+U", "program": "dft", "energy_above_hull_meV_per_atom": 116, "magnetic_order": "antiferromagnetic"}, "notes_on_the_results": {"notes": ["Electrons: 2.27 mₑ along c, 46.9 normal to the bc plane and 100 along b, with a harmonic mean of 6.35. Their density-of-states mass, with all bands and valleys, is 8.26 mₑ. At the edge's own wavevector, the next band of its spin lies 0.04 eV higher. Among the states within 0.1 eV of the edge, that vertical distance falls to about 0.01 eV.", "Holes: 21.3 mₑ at 17° from a, 55 at 17° from the normal to the ab plane and 82 along b, with a harmonic mean of 38.9. Their density-of-states mass, with all bands and valleys, is 11.2 mₑ. At the edge's own wavevector, the next band of its spin lies 0.10 eV lower. Among the states within 0.1 eV of the edge, that vertical distance falls to about 0.03 eV.", "The magnetic cell is twice as large as the crystal's primitive cell. That folds the bands, so the next band can be the same one, brought from another wavevector."], "on_the_method": {"known_error": "We have no test on magnets or on bands as narrow as its electrons' and holes', whose masses depend strongly on the functional and the U, and whose real carriers often hop as small polarons."}}, "run_times": {"this_property": ["r²SCAN+U single point with band energies, 8 runs (52 atoms, 64 k-points, spin-polarised): from 3.3 min (bands at 42 k-points) to 8.8 min (bands at 160 k-points) on 16 vCPUs (AMD EPYC), summing to 55 min.", "BoltzTraP2, band interpolation and Boltzmann transport (52 atoms, 16 bands, 386 irreducible k-points): 8 s on 4 vCPUs (AMD EPYC).", "Together these used 15 vCPU-hours."]}}